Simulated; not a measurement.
{"formula": "YMn2Si2", "space_group": "I4/mmm", "property": "surface energy and work function", "of": {"face": "(0 0 1)", "termination": "half a plane of Y, with Si at 1.24 Å beneath it as cut"}, "method": {"name": "r²SCAN on a slab", "program": "dft", "known_error": "In our r²SCAN tests on four faces of Fe and Ni, work functions were 0.25 to 1.0 eV too low, and Fe's mean surface energy matched measurement; other magnets' are untested."}, "notes": ["The slab was started in the crystal's magnetic order, and no other was tried at the face.", "The surface stress is rough: in our test on one face of a metal, it went from 0.8 to 1.9 N/m with the mesh and the thickness.", "The moments are sizes, for each element's outermost atoms, however deep those lie. Each is within a sphere whose radius is about 0.4 of its atom's shortest bond, so a change in that bond at the face changes the value by that alone.", "The cut leaves half of one plane on each side, and a face that ends in a whole plane can have very different values.", "The cut breaks 26.5 Y–Mn (3.26 Å), 26.5 Y–Si (3.01 Å) and 6.6 Si–Si (2.47 Å) bonds per nm², for the two new faces together.", "The slab is bare and stoichiometric. A learned potential (PET-OMat) chose its cut and starting positions, from which r²SCAN relaxed it. A reconstruction may have been missed, and no other thickness was tried.", "The remaining notes are on the crystal's structure and ground state.", "r²SCAN can give a metal moments that are too large, or that the real one lacks, and can choose the wrong order."], "structure": {"cell": {"a": 3.882, "c": 10.486}, "sites": [["Y", "2a", 0, 0, 0], ["Mn", "4d", 0, 0.5, 0.25], ["Si", "4e", 0, 0, 0.3821]], "relaxed_in": "r²SCAN", "starting_structure": "a calculated one from the Materials Project", "slab": {"atoms": 20, "thickness_A": 10.5, "surface_cell": {"a": 3.88, "b": 7.76, "gamma": 90.0}}}, "values": {"surface_energy_J_per_m2": 1.96, "work_function_eV": 2.88, "tensile_surface_stress_averaged_over_directions_N_per_m": 0.5, "outer_atoms_move_out_from_slab_middle_A": {"Y": -0.23}, "moment_within_spheres_of_topmost_atoms_μB": {"Mn": 2.61}, "their_moment_within_spheres_in_the_crystal_μB": {"Mn": 2.37}}, "ground_state": {"method": "r²SCAN", "program": "dft", "energy_above_hull_meV_per_atom": 0, "magnetic_order": "antiferromagnetic"}, "notes_on_the_results": {"notes": ["Another cut of this face gives 1.91 J/m², as the mean of its two sides."]}, "run_times": {"this_property": ["The learned potential PET-OMat, first guess at the structure, which DFT may not use (10 atoms): 14 s on 4 vCPUs (AMD EPYC).", "The learned potential PET-OMat, screening and relaxations of candidate slabs, 3 runs (at most 96 atoms): from 40 s (1 face) to 1.8 min (13 faces) on 16 vCPUs, summing to 3.8 min.", "r²SCAN relaxation in a fixed cell, 2 runs (spin-polarised, cell with vacuum, 5 steps): 67 s (10 atoms, 100 k-points) and 3.3 min (20 atoms, 50 k-points) on 4 vCPUs (Intel Xeon 6975P-C).", "r²SCAN relaxation in a fixed cell, 3 runs (spin-polarised, cell with vacuum): from 2.1 min to 2.9 min (both of those: 30 atoms, 40 k-points, 5 steps) on 16 vCPUs (Intel Xeon), summing to 7.4 min.", "r²SCAN single point, 6 runs (spin-polarised): from 36 s (10 atoms, 1,372 k-points) to 5.3 min (20 atoms, 98 k-points, cell with vacuum) on 4 vCPUs, summing to 18 min.", "r²SCAN single point, 3 runs (spin-polarised, cell with vacuum): from 82 s to 3.6 min (both of those: 30 atoms, 70 k-points) on 16 vCPUs (Intel Xeon), summing to 7.5 min.", "Together these used 6.5 vCPU-hours.", "These runs were for 5 cuts of its faces together."]}}